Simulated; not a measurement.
{"formula": "Hf2Ti3N4", "space_group": "P-3m1", "property": "surface energy and work function", "of": {"face": "(1 0 -1 0)", "termination": "Hf (out of HfTiN), with TiN (out of HfTiN) at 0.89 Å and TiN2 at 1.79 Å beneath it as cut"}, "method": {"name": "r²SCAN on a slab", "program": "dft", "known_error": "In our r²SCAN tests, work functions were 0.2 eV too low on average and up to 0.7 (37 faces of 16 crystals), and five elements' mean surface energies within 21% of measurement; compounds' are untested."}, "notes": ["The surface stress is rough: in our test on one face of a metal, it went from 0.8 to 1.9 N/m with the mesh and the thickness.", "The cut isn't flat, but goes round some atoms.", "The cut breaks 20.8 Ti–Ti (2.95 to 3.10 Å), 15.6 Hf–N (2.22 to 2.23 Å), 15.6 Hf–Ti (3.07 to 3.11 Å), 10.4 Hf–Hf (3.10 Å) and 10.4 Ti–N (2.14 to 2.16 Å) bonds per nm², for the two new faces together.", "The slab is bare and stoichiometric. A learned potential (PET-OMat) chose its cut and starting positions, from which r²SCAN relaxed it. A reconstruction may have been missed, and no other thickness was tried.", "The values leave out spin–orbit coupling."], "values": {"surface_energy_J_per_m2": 2.64, "work_function_eV": 3.7, "tensile_surface_stress_averaged_over_directions_N_per_m": 0.5, "outer_atoms_move_out_from_slab_middle_A": {"Hf": -0.13}}, "structure": {"cell": {"a": 3.096, "c": 12.427}, "sites": [["Hf", "2d", "1/3", "2/3", 0.2047], ["Ti", "1a", 0, 0, 0], ["Ti", "2d", "1/3", "2/3", 0.5946], ["N", "2c", 0, 0, 0.3108], ["N", "2d", "1/3", "2/3", 0.9022]], "relaxed_in": "r²SCAN", "starting_structure": "a calculated one from the Alexandria database", "slab": {"atoms": 36, "thickness_A": 10.7, "surface_cell": {"a": 3.1, "b": 12.43, "gamma": 90.0}}}, "ground_state": {"method": "r²SCAN", "program": "dft", "energy_above_hull_meV_per_atom": 65, "magnetic_order": "none"}, "run_times": {"this_property": ["The learned potential PET-OMat, first guess at the structure, which DFT may not use (9 atoms): 12 s on 4 vCPUs (AMD EPYC).", "The learned potential PET-OMat, screening and relaxations of candidate slabs, 3 runs (at most 112 atoms): from 17 s (1 face) to 2.6 min (14 faces) on 16 vCPUs, summing to 4.0 min.", "r²SCAN relaxation in a fixed cell (45 atoms, 36 k-points, cell with vacuum, 6 steps): 62 s on 16 vCPUs (AMD EPYC).", "r²SCAN single point (45 atoms, 72 k-points, cell with vacuum): 51 s on 16 vCPUs (AMD EPYC).", "r²SCAN single point (9 atoms, 2,088 k-points): 4 s on one H100 GPU.", "r²SCAN relaxation in a fixed cell (9 atoms, 144 k-points, cell with vacuum, 4 steps): 10 s on 4 vCPUs (AMD EPYC).", "r²SCAN relaxation in a fixed cell (36 atoms, 36 k-points, cell with vacuum, 7 steps): 31 s on 16 vCPUs (AMD EPYC).", "r²SCAN single point (9 atoms, 324 k-points, cell with vacuum): 14 s on 4 vCPUs (AMD EPYC).", "r²SCAN single point, 3 runs: from 8 s (9 atoms, 1,944 k-points) to 50 s (36 atoms, 90 k-points, cell with vacuum) on 16 vCPUs (AMD EPYC), summing to 90 s.", "Together these used 2.2 vCPU-hours and 4 s of an H100.", "These runs were for 3 cuts of its faces together."]}}